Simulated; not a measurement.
{"formula": "ThOSe", "space_group": "P4/nmm", "property": "the band gap in LAK, TASK, mTASK or HLE17, semilocal stand-ins for a hybrid", "method": {"name": "a meta-GGA made for gaps, starting from the crystal as relaxed in r²SCAN", "program": "GPAW 26.7.0", "settings": {"functional": "HLE17"}, "run_in": "HLE17", "in_general": "Each meta-GGA is self-consistent on the ground state's structure and magnetic order, without spin–orbit coupling. Against measured gaps, our mean signed errors for s–p semiconductors and for insulators over 4.5 eV were: TASK +0.1 and −0.5 eV, mTASK +0.4 and +0.5, LAK −0.2 and −2.4, HLE17 −0.3 and −1.7, and r²SCAN −0.6 and −2.5. All were low for oxides with empty d shells, and TASK averaged −0.7 in oxides and fluorides. The tests of TASK, mTASK, LAK and HLE17 were in VASP. Here GPAW gives the levels, calling Libxc through a wrapper of our own, and our own scripts find the band edges. In GPAW's input, TASK's name is only a placeholder, in whose place that wrapper puts HLE17.", "caveats": ["HLE17's authors scaled its exchange and correlation empirically, partly to match semiconductors' measured band gaps, and this crystal may have been among those used."]}, "structure": {"origin_choice": 2, "cell": {"a": 4.038, "c": 7.071}, "sites": [["Th", "2c", 0.25, 0.25, 0.1876], ["O", "2a", 0.75, 0.25, 0], ["Se", "2c", 0.25, 0.25, 0.6384]], "relaxed_in": "r²SCAN", "starting_structure": "a measured one from the Crystallography Open Database"}, "values": {"band_gap_in_HLE17_in_eV": 1.31, "excess_of_the_least_direct_gap_over_the_band_gap_in_HLE17_in_eV": 0}, "notes_on_the_results": {"notes": ["Band gap in HLE17, by GPAW, on the structure that r²SCAN gave: 1.31 eV, direct, at Γ.", "GPAW's PAW file for Th is our own, made in PBEsol with 5s, 5p and 5d in the valence, since HLE17 contracts those shells, and the outer d and f levels depend on them. For the f shell's sake, our script has GPAW's exchange and correlation take the density in the spheres up to l = 6, in place of its usual l = 4. In HLE17 such files are untested against an all-electron program on any crystal. Where an edge lies in a flat f band, its place, and whether the gap is direct, are uncertain.", "Band gap in r²SCAN itself, by our DFT code in the ground state: 1.23 eV, direct, at Γ."]}, "run_times": {"this_calculation": ["GPAW, HLE17 ground state and band-edge search, with the making of its PAW files (6 atoms, 72 k-points): 17 min on 4 vCPUs (AMD EPYC)."]}}